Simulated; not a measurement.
{"formula": "HgZn3Te4", "space_group": "Pmn2_1", "property": "Raman spectrum", "method": {"name": "harmonic modes at Γ, from force constants by displacements in r²SCAN+rVV10, and Born charges and Raman tensors by perturbation theory in r²SCAN, with Placzek's formula for a powder's areas at 532 nm and 300 K, off resonance", "program": "The DFT code, with our own scripts for the modes, their symmetries and their areas", "known_error": "In our tests on 40 insulators, half of 110 measured Raman lines were met within 1.4%, and nine in ten within 7%; the line of largest area was the one that is measured strongest in 8 of 10 crystals (whose spectra we took from memory), and no efficiency was set against a measured one."}, "notes": ["Strongest means of largest area. Widths aren't calculated, and a narrow line may stand taller.", "Only a few kinds of bond are examined in naming a mode's motion, so it may also stretch others.", "Stability away from Γ wasn't calculated.", "The values leave out spin–orbit coupling.", "The remaining notes are on the crystal's structure and ground state.", "Without spin–orbit coupling, a narrow gap in r²SCAN+rVV10 of a compound of Sb, Te, Hg or Tl can be too wide as well as too narrow.", "With spin–orbit coupling a gap in r²SCAN+rVV10 is usually too narrow, so it needn't be nearer the real one than the gap without."], "caution": "Some of these results are doubtful; see the notes after them.", "values": {"lines_allowed_by_symmetry": 45, "strongest_line_cm-1": 127, "strongest_line_percent_of_area": 28, "strongest_line_efficiency_1e-9_per_cm_per_sr": 610, "total_efficiency_1e-9_per_cm_per_sr": 2200, "lines": [{"frequency_cm-1": 26, "symmetry": "A2", "area_percent_of_strongest": null, "kinetic_energy_and_motion": "Hg 60%, Te 33%"}, {"frequency_cm-1": 29, "symmetry": "A1", "area_percent_of_strongest": null, "kinetic_energy_and_motion": "Hg 56%, Te 34%"}, {"frequency_cm-1": 36, "symmetry": "B1", "area_percent_of_strongest": null, "kinetic_energy_and_motion": "Hg 42%, Te 36%, Zn 21%"}, {"frequency_cm-1": 38, "symmetry": "A2", "area_percent_of_strongest": null, "kinetic_energy_and_motion": "Te 62%, Zn 38%"}, {"frequency_cm-1": 39, "symmetry": "B2", "area_percent_of_strongest": null, "kinetic_energy_and_motion": "Hg 70%, Te 25%"}, {"frequency_cm-1": 45, "symmetry": "B2", "area_percent_of_strongest": null, "kinetic_energy_and_motion": "Hg 50%, Te 30%, Zn 20%"}, {"frequency_cm-1": 46, "symmetry": "A1", "area_percent_of_strongest": null, "kinetic_energy_and_motion": "Hg 51%, Te 30%, Zn 19%"}, {"frequency_cm-1": 50, "symmetry": "A1", "area_percent_of_strongest": 79, "kinetic_energy_and_motion": "Te 50%, Zn 33%, Hg 17%"}, {"frequency_cm-1": 57, "symmetry": "A2", "area_percent_of_strongest": 3, "kinetic_energy_and_motion": "Te 55%, Zn 43%"}, {"frequency_cm-1": 59, "symmetry": "B1", "area_percent_of_strongest": 1, "kinetic_energy_and_motion": "Te 56%, Zn 43%"}, {"frequency_cm-1": 61, "symmetry": "B2", "area_percent_of_strongest": "<1", "kinetic_energy_and_motion": "Te 57%, Zn 43%"}, {"frequency_cm-1": 63, "symmetry": "A2", "area_percent_of_strongest": "<1", "kinetic_energy_and_motion": "Te 50%, Zn 46%"}, {"frequency_cm-1": 68, "symmetry": "B1", "area_percent_of_strongest": "<1", "kinetic_energy_and_motion": "Zn 49%, Te 46%"}, {"frequency_cm-1": 70, "symmetry": "A1", "area_percent_of_strongest": 11, "kinetic_energy_and_motion": "Te 50%, Zn 50%"}, {"frequency_cm-1": 100, "symmetry": "A2", "area_percent_of_strongest": "<1", "kinetic_energy_and_motion": "Te 58%, Zn 31%"}, {"frequency_cm-1": 100, "symmetry": "B2", "area_percent_of_strongest": "<1", "kinetic_energy_and_motion": "Te 68%, Zn 24%"}, {"frequency_cm-1": 110, "symmetry": "B2", "area_percent_of_strongest": "<1", "kinetic_energy_and_motion": "Te 67%, Zn 24%"}, {"frequency_cm-1": 120, "symmetry": "B1", "area_percent_of_strongest": 3, "kinetic_energy_and_motion": "Te 54%, Hg 29%, Zn 17%"}, {"frequency_cm-1": 123, "symmetry": "A1", "area_percent_of_strongest": 80, "kinetic_energy_and_motion": "Te 77%"}, {"frequency_cm-1": 126, "symmetry": "B2", "area_percent_of_strongest": "<1", "kinetic_energy_and_motion": "Te 65%, Zn 21%"}, {"frequency_cm-1": 127, "symmetry": "A2", "area_percent_of_strongest": 5, "kinetic_energy_and_motion": "Te 77%, Hg 22%"}, {"frequency_cm-1": 127, "symmetry": "A1", "area_percent_of_strongest": 100, "kinetic_energy_and_motion": "Te 76%"}, {"frequency_cm-1": 131, "symmetry": "B1", "area_percent_of_strongest": "<1", "kinetic_energy_and_motion": "Te 98%"}, {"frequency_cm-1": 131, "symmetry": "A1", "area_percent_of_strongest": 19, "kinetic_energy_and_motion": "Te 63%, Hg 19%, Zn 18%"}, {"frequency_cm-1": 137, "symmetry": "B2", "area_percent_of_strongest": 3, "kinetic_energy_and_motion": "Te 79%, Hg 16%"}, {"frequency_cm-1": 137, "symmetry": "A1", "area_percent_of_strongest": 8, "kinetic_energy_and_motion": "Te 89%"}, {"frequency_cm-1": 145, "symmetry": "B2", "area_percent_of_strongest": "<1", "kinetic_energy_and_motion": "Te 84%"}, {"frequency_cm-1": 163, "symmetry": "A1", "area_percent_of_strongest": 1, "kinetic_energy_and_motion": "Zn 79%, Te 21%; stretches Zn–Te"}, {"frequency_cm-1": 165, "symmetry": "B1", "area_percent_of_strongest": "<1", "kinetic_energy_and_motion": "Zn 77%, Te 23%; stretches Zn–Te"}, {"frequency_cm-1": 168, "symmetry": "A1", "area_percent_of_strongest": 2, "kinetic_energy_and_motion": "Zn 79%, Te 21%; stretches Zn–Te"}, {"frequency_cm-1": 172, "symmetry": "B2", "area_percent_of_strongest": "<1", "kinetic_energy_and_motion": "Zn 68%, Te 32%; stretches Zn–Te"}, {"frequency_cm-1": 174, "symmetry": "A2", "area_percent_of_strongest": 2, "kinetic_energy_and_motion": "Zn 63%, Te 37%; stretches Zn–Te"}, {"frequency_cm-1": 176, "symmetry": "B2", "area_percent_of_strongest": "<1", "kinetic_energy_and_motion": "Zn 71%, Te 29%; stretches Zn–Te"}, {"frequency_cm-1": 176, "symmetry": "B1", "area_percent_of_strongest": 4, "kinetic_energy_and_motion": "Zn 62%, Te 38%; stretches Zn–Te"}, {"frequency_cm-1": 177, "symmetry": "A2", "area_percent_of_strongest": "<1", "kinetic_energy_and_motion": "Zn 56%, Te 44%; stretches Zn–Te"}, {"frequency_cm-1": 178, "symmetry": "A2", "area_percent_of_strongest": 3, "kinetic_energy_and_motion": "Zn 55%, Te 45%; stretches Zn–Te"}, {"frequency_cm-1": 178, "symmetry": "B1", "area_percent_of_strongest": 1, "kinetic_energy_and_motion": "Te 51%, Zn 49%; stretches Zn–Te"}, {"frequency_cm-1": 179, "symmetry": "B2", "area_percent_of_strongest": 3, "kinetic_energy_and_motion": "Zn 57%, Te 43%; stretches Zn–Te"}, {"frequency_cm-1": 180, "symmetry": "A1", "area_percent_of_strongest": 3, "kinetic_energy_and_motion": "Zn 58%, Te 42%; stretches Zn–Te"}, {"frequency_cm-1": 180, "symmetry": "B2", "area_percent_of_strongest": 2, "kinetic_energy_and_motion": "Zn 75%, Te 25%; stretches Zn–Te"}, {"frequency_cm-1": 181, "symmetry": "A2", "area_percent_of_strongest": "<1", "kinetic_energy_and_motion": "Zn 60%, Te 40%; stretches Zn–Te"}, {"frequency_cm-1": 182, "symmetry": "A1", "area_percent_of_strongest": 6, "kinetic_energy_and_motion": "Zn 51%, Te 49%; stretches Zn–Te"}, {"frequency_cm-1": 183, "symmetry": "B1", "area_percent_of_strongest": 2, "kinetic_energy_and_motion": "Zn 60%, Te 40%; stretches Zn–Te"}, {"frequency_cm-1": 186, "symmetry": "A1", "area_percent_of_strongest": 6, "kinetic_energy_and_motion": "Zn 57%, Te 42%; stretches Zn–Te"}, {"frequency_cm-1": 188, "symmetry": "B2", "area_percent_of_strongest": 3, "kinetic_energy_and_motion": "Zn 59%, Te 41%; stretches Zn–Te"}], "optical_modes_by_where_symmetry_allows_them": {"Raman": "10A2", "Raman and infrared": "13A1 + 9B1 + 13B2"}, "mean_electronic_permittivity": 8.55}, "structure": {"cell": {"a": 8.719, "b": 7.549, "c": 7.193}, "sites": [["Hg", "2a", 0, 0.1658, 0], ["Zn", "2a", 0, 0.8273, 0.4953], ["Zn", "4b", 0.2496, 0.335, 0.4935], ["Te", "2a", 0, 0.1617, 0.3906], ["Te", "2a", 0, 0.8155, 0.8617], ["Te", "4b", 0.2388, 0.6594, 0.3604]], "relaxed_in": "r²SCAN+rVV10", "starting_structure": "a calculated one from the Alexandria database"}, "ground_state": {"method": "r²SCAN+rVV10", "program": "dft", "energy_above_hull_meV_per_atom": 9, "magnetic_order": "none"}, "notes_on_the_results": {"notes": ["Its lines under 50 cm⁻¹ aren't counted among the strongest, in the shares or in the efficiencies. They lie close to the laser's own line, and their areas go nearly as the inverse square of an unsure frequency. As calculated, and in percent of the strongest line above 50 cm⁻¹, those areas are 57 at 26, 45 at 29, 42 at 36, 31 at 38, under 1 at 39, 68 at 45 and 147 at 46 cm⁻¹.", "The line at 123 cm⁻¹ is 80% as strong as the strongest, so the calculation's error could make them change places.", "In the vibration at 127 cm⁻¹, with the largest move of an atom taken as 0.1 Å, the first-order changes of length include 0.00 to +0.03 Å for Zn–Te (2.62 to 2.64 Å long, and changing most at 2.64) and −0.13 to +0.06 Å for Hg–Te (2.81 to 2.83 Å long).", "For the three strongest lines above 50 cm⁻¹, the sites with at least 15% of the kinetic energy are: Te1 (41%) and Te3 (35%) in the A1 line at 127 cm⁻¹; Te2 (64%) in the A1 line at 123 cm⁻¹; Te3 (26%), Te1 (23%), Hg (17%), Zn1 (17%) and Zn2 (16%) in the A1 line at 50 cm⁻¹. An element's sites are numbered in the structure's order.", "With a least direct gap of only 1.18 eV in r²SCAN+rVV10, the Raman strengths are rough, and in our test a gap of 1.2 eV gave ZnO the wrong strongest line. They grow fast as a gap narrows, so any error in the gap shows in them, and a laser of 2.33 eV that is near the real gap, or above it, gives other strengths, by resonance.", "Polar modes are given at their transverse frequencies, with only the Raman area that is scattered within about 15 cm⁻¹ of those. Their longitudinal and oblique waves scatter at other frequencies, up to 202 cm⁻¹, and are left out of the lines, the total and the shares."]}, "run_times": {"this_property": ["r²SCAN+rVV10 finite-difference Γ-point phonons with their ground state (16 atoms, 48 k-points): 4.8 min on 16 vCPUs (AMD EPYC).", "r²SCAN DFPT permittivity and Born charges with their ground state (16 atoms, 48 k-points, 180-point k-mesh for the density and further k-points of its own for the field's response): 12 s on one H100 GPU.", "r²SCAN DFPT Raman tensors and χ⁽²⁾ with their ground state (16 atoms, 36 k-points, 448-point k-mesh for the density and further k-points of its own for the field's response): 2.2 h on 16 vCPUs (Intel Xeon).", "Together these used 36 vCPU-hours and 12 s of an H100."]}}